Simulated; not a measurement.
{"material": "amorphous SiO₂/largely crystalline HfO₂ with an oxide layer of 50% Li and 50% Sr", "family": "dipole layers between amorphous silica and largely crystalline hafnia", "design": {"dopant": "Sr", "codopant": "Li", "share": 50}, "added_cations_1e14_per_cm2": {"Li": 3.63, "Sr": 3.63}, "method": "Learned potentials made this structure. NEP89 quenched the two films, and PET-MAD relaxed them, and then, with every mass set to 25 u, melted the middle of the stack at 5000 K, held it at 3200 K for 4.5 ps, cooled it to 1400 K in 9 ps and then to 100 K, and relaxed it. r²SCAN at 500 eV (PAW, Γ point, dipole correction) then relaxed it for up to 12 steps, towards 0.12 eV/Å. Atoms tagged 0 stayed where the potentials put them, and those tagged 2 moved as one body. The undoped stacks' and crystalline oxides' values were calculated beforehand in the DFT code, with the same PAW files. A threshold shift is the vacuum step of a blank, which is the same stack with a layer of HfO₂, less this stack's.", "check_against_measurements": "This method missed its check: for six elements, differences between mean shifts were 0.32 V off, where 0.25 was allowed and predicting no change gives 0.44. That supports a large change's direction, and not its size. The other quantities are unchecked. No measured shift was compared for Li. Measured with Sr alone, in other stacks: the most negative of five caps of unknown dose (Kirsch et al., Applied Physics Letters, 2008), whose shifts were 0.25 to 0.6 V in size (Sivasubramani et al., VLSI Symposium 2007).", "limits": "There is no silicon channel, gate metal or fixed charge, and the layer was put at the interface by hand. The potentials have no explicit long-range electrostatics. PET-MAD's energies favour large dipoles more than r²SCAN's do, so it probably exaggerates differences between layers. The slab's free faces can set its gap. The melt's height is fixed by an assumed volume for each oxide, which the added thickness mostly repeats.", "note": "This is one small glass. Its step scatters from glass to glass by 0.6 to 1.2 V, depending on the layer, so only the mean of many is a prediction. A state's shares are as the DFT code divides it among the atoms, and another division would give other shares.", "zero_of_the_shifts": "The blank only adds HfO₂ to HfO₂, which should shift nothing, yet its vacuum step lies 0.26 ± 0.05 V from that of the stack with no layer, for an unknown cause. So the zero of these shifts is unsure by about that much, and those from the blank were mostly more negative than the measured ones.", "threshold_shift_of_all_cells_V": {"mean": -0.884, "standard_error": 0.082, "cells": 128, "mean_from_the_stack_with_no_layer": -0.619}, "r2SCAN": {"vacuum_step_hafnia_less_silica_eV": -0.536, "slab_gap_eV": 4.422, "highest_filled_state_shares": {"Si": 0.02, "O": 0.93, "Hf": 0.0, "Sr": 0.02, "Li": 0.02}, "lowest_empty_state_shares": {"Si": 0.07, "O": 0.5, "Hf": 0.33, "Sr": 0.08, "Li": 0.03}, "threshold_shift_V": -1.296, "largest_force_left_eV_per_angstrom": 0.093, "dopants": {"Li": {"effective_coordination_number": 3.0, "oxygen_bond_angstrom": 1.918, "share_of_its_oxygens_on_Si": 0.75, "share_of_its_oxygens_on_Hf": 0.33}, "Sr": {"effective_coordination_number": 5.25, "oxygen_bond_angstrom": 2.53, "share_of_its_oxygens_on_Si": 0.8, "share_of_its_oxygens_on_Hf": 0.35}}, "Si_O_Si_bridges": 41, "oxygens_on_one_Si": 14, "O_O_bonds": 0}, "structure_from_the_learned_potentials": {"cell_angstrom": [10.5, 10.5, 28.0], "elements": "Si O O O O Si O Si O O O O O O O O Si O O O O Si Si O Si Si Si Si O O O O O O O O O Si O O O Si Si O O O Si O Si Si Si Si O O Si O O O O O O O Si Si O O Si Si O Si O O Hf O O O Hf O O Hf O Hf Hf Hf O O O Hf Hf Hf O O O O O O O O O O O Hf O Hf Hf O O O Hf Hf O Hf O Hf O O O O O Hf Hf O O O O O Hf O O O O Hf Hf O Hf O O O O O O O Hf Hf Sr Li Sr O Li Li O Sr Li O O Sr O O", "tags": "11111001100110100000000001110111011111111100100110011011011010110000000121211111112121121212121212212222112111111121222221222111221221112222122211111111111111", "positions_angstrom": [[1.505, 10.396, 11.491], [4.962, 4.988, 11.488], [8.855, 0.468, 11.489], [2.712, 7.106, 11.784], [6.406, 2.141, 10.658], [8.188, 0.898, 6.71], [1.486, 5.811, 5.061], [5.172, 1.324, 11.413], [2.406, 4.481, 11.829], [5.612, 6.841, 7.057], [10.018, 4.666, 8.32], [0.797, 1.372, 11.729], [6.642, 7.042, 11.43], [2.063, 1.444, 7.681], [8.909, 8.888, 10.086], [3.98, 1.221, 5.732], [5.26, 0.381, 6.303], [0.76, 6.857, 7.376], [5.217, 0.581, 7.903], [10.128, 4.132, 5.814], [8.543, 2.496, 7.036], [6.962, 6.324, 7.856], [1.515, 7.2, 5.97], [6.756, 0.891, 5.898], [4.861, 9.972, 9.012], [1.708, 5.928, 11.318], [9.922, 1.592, 10.907], [8.305, 0.853, 15.594], [9.312, 0.175, 5.736], [9.104, 2.932, 11.089], [5.998, 7.862, 13.769], [7.48, 4.615, 11.23], [3.102, 7.544, 6.184], [0.316, 9.283, 11.898], [5.579, 0.371, 12.625], [2.706, 10.112, 12.464], [6.265, 9.352, 9.63], [3.873, 4.082, 12.292], [4.366, 0.336, 10.303], [10.273, 1.487, 9.308], [6.305, 5.65, 9.187], [7.522, 3.011, 11.519], [1.259, 4.335, 5.774], [4.125, 8.691, 8.318], [0.333, 6.115, 12.101], [7.865, 5.227, 6.99], [2.407, 1.551, 6.05], [8.039, 6.103, 13.566], [7.287, 7.372, 12.977], [0.943, 5.465, 8.197], [9.067, 4.085, 7.069], [7.759, 9.14, 8.99], [7.272, 2.671, 13.03], [0.387, 9.993, 7.6], [9.228, 9.373, 11.577], [1.003, 0.973, 17.141], [1.448, 0.438, 5.355], [1.69, 10.358, 9.852], [3.729, 4.486, 16.858], [7.754, 7.709, 8.289], [4.139, 2.486, 12.011], [8.077, 10.421, 8.055], [6.295, 5.594, 10.794], [3.078, 4.406, 15.291], [0.643, 8.482, 5.417], [5.111, 9.277, 5.978], [0.287, 9.986, 5.977], [4.492, 8.036, 6.862], [2.027, 2.975, 5.317], [0.948, 0.635, 8.601], [1.867, 4.512, 7.277], [1.534, 5.749, 9.67], [8.423, 9.69, 21.401], [8.72, 2.628, 19.23], [4.543, 9.683, 22.887], [7.578, 2.324, 15.707], [10.159, 0.885, 18.791], [5.958, 6.18, 19.104], [7.259, 10.077, 15.628], [2.126, 6.265, 17.437], [9.373, 0.697, 14.457], [4.771, 7.933, 18.786], [0.589, 0.928, 22.498], [2.206, 9.632, 17.298], [7.308, 0.941, 21.118], [8.776, 4.544, 17.37], [2.074, 9.776, 15.318], [5.84, 0.936, 22.511], [7.484, 6.216, 17.773], [3.18, 6.174, 21.407], [3.595, 0.903, 17.187], [1.734, 9.676, 22.925], [6.221, 7.877, 17.196], [4.543, 6.177, 22.888], [3.404, 6.104, 19.14], [1.735, 6.173, 22.925], [0.944, 7.873, 17.09], [6.988, 6.189, 22.939], [1.738, 2.674, 22.924], [8.707, 6.199, 19.339], [4.593, 4.433, 20.923], [0.591, 7.926, 22.502], [4.589, 0.931, 20.926], [0.59, 4.426, 22.501], [2.165, 2.582, 17.502], [3.446, 9.687, 19.213], [4.546, 2.685, 22.88], [2.438, 2.914, 15.366], [7.399, 2.802, 17.703], [10.138, 7.945, 18.777], [0.714, 6.219, 18.993], [4.821, 0.913, 18.829], [3.419, 2.752, 19.14], [10.191, 4.42, 18.81], [9.836, 0.94, 20.914], [1.178, 4.395, 17.37], [9.84, 7.934, 20.918], [4.593, 7.925, 20.929], [9.793, 9.689, 22.872], [5.84, 4.436, 22.513], [8.426, 6.189, 21.406], [6.423, 0.969, 17.647], [7.311, 7.937, 21.121], [6.989, 2.687, 22.933], [6.986, 9.687, 22.93], [8.722, 9.711, 19.276], [4.805, 4.488, 18.723], [5.93, 9.581, 19.101], [2.062, 0.926, 21.11], [9.794, 6.184, 22.88], [5.899, 2.842, 19.09], [8.424, 2.69, 21.402], [3.179, 9.677, 21.408], [0.724, 2.612, 19.036], [7.392, 9.604, 17.692], [0.752, 9.665, 18.884], [9.838, 4.438, 20.917], [2.066, 7.924, 21.117], [7.31, 4.442, 21.122], [2.062, 4.425, 21.112], [8.891, 0.741, 17.176], [9.796, 2.686, 22.874], [5.842, 7.933, 22.516], [3.178, 2.677, 21.403], [6.774, 4.318, 14.595], [0.533, 0.508, 15.245], [1.314, 7.744, 13.829], [8.345, 8.624, 12.682], [6.17, 8.564, 15.383], [7.527, 0.724, 13.128], [6.312, 4.536, 17.159], [3.647, 0.883, 14.401], [9.229, 5.365, 12.229], [2.272, 5.808, 15.283], [4.124, 4.312, 13.952], [4.571, 8.586, 11.921], [8.694, 7.885, 17.372], [3.477, 7.928, 17.241]]}, "structure_after_r2SCAN": {"cell_angstrom": [10.5, 10.5, 28.0], "elements": "Si O O O O Si O Si O O O O O O O O Si O O O O Si Si O Si Si Si Si O O O O O O O O O Si O O O Si Si O O O Si O Si Si Si Si O O Si O O O O O O O Si Si O O Si Si O Si O O Hf O O O Hf O O Hf O Hf Hf Hf O O O Hf Hf Hf O O O O O O O O O O O Hf O Hf Hf O O O Hf Hf O Hf O Hf O O O O O Hf Hf O O O O O Hf O O O O Hf Hf O Hf O O O O O O O Hf Hf Sr Li Sr O Li Li O Sr Li O O Sr O O", "tags": "11111001100110100000000001110111011111111100100110011011011010110000000121211111112121121212121212212222112111111121222221222111221221112222122211111111111111", "positions_angstrom": [[1.474, 10.384, 11.477], [4.93, 4.977, 11.437], [8.821, 0.459, 11.431], [2.674, 7.081, 11.783], [6.386, 2.107, 10.58], [8.188, 0.898, 6.71], [1.486, 5.811, 5.061], [5.151, 1.314, 11.368], [2.362, 4.454, 11.768], [5.612, 6.841, 7.057], [10.018, 4.666, 8.32], [0.761, 1.358, 11.716], [6.627, 7.027, 11.358], [2.063, 1.444, 7.681], [8.919, 8.872, 10.07], [3.98, 1.221, 5.732], [5.26, 0.381, 6.303], [0.76, 6.857, 7.376], [5.217, 0.581, 7.903], [10.128, 4.132, 5.814], [8.543, 2.496, 7.036], [6.962, 6.324, 7.856], [1.515, 7.2, 5.97], [6.756, 0.891, 5.898], [4.861, 9.972, 9.012], [1.676, 5.915, 11.296], [9.897, 1.585, 10.88], [8.147, 0.814, 15.452], [9.312, 0.175, 5.736], [9.082, 2.927, 11.061], [5.928, 7.764, 13.685], [7.451, 4.592, 11.159], [3.102, 7.544, 6.184], [0.284, 9.283, 11.9], [5.562, 0.353, 12.57], [2.7, 10.115, 12.412], [6.267, 9.36, 9.628], [3.83, 4.063, 12.224], [4.332, 0.329, 10.276], [10.274, 1.502, 9.286], [6.27, 5.626, 9.146], [7.486, 2.991, 11.445], [1.259, 4.335, 5.774], [4.125, 8.691, 8.318], [0.279, 6.103, 12.033], [7.865, 5.227, 6.99], [2.407, 1.551, 6.05], [8.028, 6.088, 13.487], [7.253, 7.346, 12.908], [0.943, 5.465, 8.197], [9.067, 4.085, 7.069], [7.76, 9.14, 8.99], [7.201, 2.663, 12.948], [0.387, 9.993, 7.6], [9.2, 9.368, 11.565], [0.83, 0.951, 16.974], [1.448, 0.438, 5.355], [1.668, 10.34, 9.841], [3.553, 4.432, 16.73], [7.754, 7.709, 8.289], [4.115, 2.477, 11.936], [8.077, 10.421, 8.055], [6.265, 5.576, 10.748], [2.951, 4.368, 15.159], [0.643, 8.482, 5.417], [5.111, 9.277, 5.978], [0.287, 9.986, 5.977], [4.492, 8.036, 6.862], [2.027, 2.975, 5.317], [0.948, 0.635, 8.601], [1.867, 4.512, 7.277], [1.557, 5.752, 9.647], [8.252, 9.657, 21.222], [8.563, 2.594, 19.049], [4.372, 9.65, 22.708], [7.406, 2.278, 15.566], [9.996, 0.858, 18.626], [5.798, 6.152, 18.942], [7.099, 10.045, 15.475], [1.957, 6.23, 17.285], [9.213, 0.674, 14.308], [4.603, 7.902, 18.611], [0.418, 0.896, 22.319], [2.028, 9.603, 17.151], [7.137, 0.908, 20.939], [8.598, 4.51, 17.189], [1.936, 9.77, 15.173], [5.669, 0.903, 22.332], [7.311, 6.189, 17.607], [3.009, 6.141, 21.228], [3.433, 0.889, 17.014], [1.563, 9.643, 22.746], [6.046, 7.849, 17.04], [4.372, 6.145, 22.71], [3.239, 6.07, 18.968], [1.564, 6.14, 22.746], [0.775, 7.839, 16.904], [6.817, 6.157, 22.76], [1.567, 2.642, 22.746], [8.546, 6.168, 19.153], [4.422, 4.401, 20.744], [0.42, 7.894, 22.323], [4.418, 0.898, 20.747], [0.419, 4.393, 22.322], [1.991, 2.558, 17.344], [3.273, 9.661, 19.024], [4.375, 2.653, 22.701], [2.291, 2.886, 15.195], [7.224, 2.772, 17.547], [9.962, 7.914, 18.594], [0.548, 6.191, 18.818], [4.649, 0.886, 18.658], [3.254, 2.72, 18.972], [10.016, 4.388, 18.629], [9.665, 0.908, 20.735], [0.987, 4.364, 17.189], [9.669, 7.902, 20.739], [4.422, 7.893, 20.75], [9.622, 9.657, 22.693], [5.668, 4.403, 22.334], [8.255, 6.157, 21.228], [6.248, 0.94, 17.489], [7.14, 7.905, 20.942], [6.818, 2.654, 22.754], [6.814, 9.654, 22.751], [8.556, 9.676, 19.1], [4.65, 4.454, 18.574], [5.757, 9.551, 18.937], [1.891, 0.893, 20.931], [9.623, 6.151, 22.701], [5.742, 2.811, 18.938], [8.253, 2.658, 21.223], [3.008, 9.644, 21.229], [0.565, 2.587, 18.873], [7.22, 9.574, 17.537], [0.581, 9.63, 18.716], [9.666, 4.405, 20.738], [1.895, 7.892, 20.938], [7.139, 4.41, 20.944], [1.891, 4.393, 20.933], [8.729, 0.691, 17.019], [9.625, 2.653, 22.695], [5.67, 7.9, 22.337], [3.007, 2.645, 21.224], [6.712, 4.334, 14.491], [0.406, 0.527, 15.066], [1.204, 7.713, 13.818], [8.281, 8.624, 12.642], [6.042, 8.531, 15.257], [7.468, 0.715, 13.022], [6.131, 4.502, 17.0], [3.593, 0.855, 14.358], [9.209, 5.29, 12.188], [2.148, 5.769, 15.137], [4.064, 4.292, 13.877], [4.51, 8.555, 11.88], [8.527, 7.852, 17.188], [3.305, 7.892, 17.071]]}, "run_times": ["melt and quench of 2 cells with the learned potential PET-MAD, 64 runs (158 atoms): 2,682 to 5,552 s each on 4 vCPUs (AMD EPYC, Intel Xeon).", "r²SCAN relaxation, 128 runs (158 atoms): 75 to 1,528 s each on 16 vCPUs (AMD EPYC, Intel Xeon).", "HSE06 single point, 4 runs (158 atoms): 374 to 922 s each on 16 vCPUs (AMD EPYC, Intel Xeon)."]}